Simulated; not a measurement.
{"formula": "GaSnAsO6", "space_group": "P-31c", "property": "elastic stiffness", "method": {"name": "r²SCAN, from the stresses under strains of about 1% with the atoms relaxed, at 0 K", "program": "dft", "known_error": "In our tests of r²SCAN on semiconductors and insulators without moments, the bulk modulus was typically 6% from the measured one (167 crystals), and the shear modulus 4%, mostly too high (57)."}, "notes": ["The constants are the independent ones, in Voigt's notation, with x along a and y in the plane of a and b.", "The first three moduli are a polycrystal's, as Hill's means of Reuss's and Voigt's bounds, and they give the sound speeds and the Debye temperature. The hydrostatic bulk modulus is a single crystal's, in the limit of zero pressure. The minimum conductivity is Cahill's estimate of what vibrations alone would carry in the same solid fully disordered, at high temperature, and isn't the crystal's.", "An elastically stable crystal can still have unstable vibrations.", "The values leave out spin–orbit coupling.", "The remaining notes are on the crystal's structure and ground state.", "The gap of an oxide of Zn, Cd, In or tetravalent Sn in r²SCAN is often half the real one."], "structure": {"cell": {"a": 4.902, "c": 8.804}, "sites": [["Ga", "2c", "1/3", "2/3", 0.25], ["Sn", "2b", 0, 0, 0], ["As", "2d", "2/3", "1/3", 0.25], ["O", "12i", 0.0189, 0.3615, 0.6336]], "relaxed_in": "r²SCAN", "starting_structure": "a calculated one from the Alexandria database"}, "values": {"bulk_modulus_GPa": 222, "shear_modulus_GPa": 122, "young_modulus_GPa": 310, "poisson_ratio": 0.27, "elastically_stable": true, "elastic_constants_GPa": {"C11": 404, "C12": 164, "C13": 142, "C33": 316, "C44": 137, "C15": 17.8}, "density_g_per_cm3": 6.51, "hydrostatic_bulk_modulus_GPa": 220, "bulk_modulus_bounds_GPa": [220, 224], "shear_modulus_bounds_GPa": [120, 124], "universal_anisotropy_index": 0.16, "bulk_over_shear_modulus": 1.82, "young_moduli_along_x_y_z_GPa": [307, 307, 246], "linear_compressibilities_along_x_y_z_per_TPa": [1.25, 1.25, 2.04], "longitudinal_sound_speed_km_per_s": 7.69, "transverse_sound_speed_km_per_s": 4.33, "mean_sound_speed_km_per_s": 4.82, "debye_temperature_K": 662, "minimum_lattice_thermal_conductivity_W_per_m_K": 1.9}, "ground_state": {"method": "r²SCAN", "program": "dft", "energy_above_hull_meV_per_atom": 31, "magnetic_order": "none"}, "run_times": {"this_property": ["r²SCAN relaxation in a fixed cell for the elastic constants, 4 runs (18 atoms, 144 k-points, 5 steps): 14 to 16 s each on 16 vCPUs (AMD EPYC), summing to 61 s."]}}